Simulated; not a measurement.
{"fragment": "ring-C6", "formula": "C6", "abbreviations": {"ring-C6": "a ring of bare carbon atoms, C6"}, "face": "MnP-type RhSi(011)", "about": "Part of a survey of atoms and small clusters of C, B, Si and P, some with N or O, which a precursor or co-reactant might leave in the thermal atomic layer deposition of RhSi on itself. The slab was cut from the crystal at rev-vdW-DF2's lattice (a = 5.570, b = 3.107, c = 6.393 Å), and is 7.0 Å thick, with its lowest 50% of atoms held and Si outermost. In rev-vdW-DF2 it had the lowest surface energy of 38 endings of 9 low-index faces that aren't polar, each in its smallest cell, at chemical potentials midway between those of the film's equilibria with its two neighbouring solids. In rev-vdW-DF2's tests of this slab with Cl, CO and an adatom, a finer k-mesh than the energies' moved an energy of adsorption by up to 0.02 eV (1.2%), and more held layers by 0.05 eV (3.8%), where the percentages are of those energies' mean size. The film is taken to be this form of the crystal, though it may grow in another, or be amorphous.", "method": "Plane-wave PAW DFT. rev-vdW-DF2 made the structures and vibrations, from starts that learned potentials proposed, and r²SCAN+rVV10, optB88-vdW and RPBE are single points on those structures. optB88-vdW is close kin to rev-vdW-DF2, so their agreement shows little, and RPBE has no dispersion, so it binds large fragments too weakly. A star marks what is adsorbed. Each fragment is alone in its cell on a clean face, where a film that grows is crowded and rough. Energies are electronic, with no zero-point energy unless they say so. The slab is Rh48Si48, with its lowest 48 atoms held, in a cell of 1.58 nm² by 22.5 Å, with a dipole correction. Its k-mesh is 2×2 shifted for structures and 2×2 shifted for energies, which are extrapolated from a Gaussian smearing of 0.2 eV. Each energy had a search for lower electronic states. rev-vdW-DF2's also tested for a magnet, and the other methods have spin only where it found one. Free molecules and solids were relaxed in rev-vdW-DF2 too, in cells and meshes of their own, and each method has one cutoff for them and the slab. Atoms count as bonded within 1.22 times the sum of their covalent radii plus 0.1 Å, and hollows of different stacking aren't told apart. Wavenumbers are with the slab held still, so by the reduced mass the stretch of a bond to one of its atoms is too low, by up to about half where that atom is much the lighter.", "search": "The learned potential PET-MAD relaxed 112 starts, which were made by docking it at random sites. It then tried 96 changes to the lowest. Another learned potential relaxed 144 more starts. DFT relaxed 3 of the proposed structures.", "known_errors": ["Against 9 binding energies of H, O and small molecules on Ru, Rh and Ir, derived from measurements, the mean absolute error was 0.33 eV (29% of the mean size) in rev-vdW-DF2, 0.49 (43%) in r²SCAN+rVV10, 0.33 (29%) in optB88-vdW and 0.29 (25%) in RPBE. In rev-vdW-DF2, all of them were too strong. RPBE's error is mostly that of NH₃ and two alkanes, which it binds too weakly or not at all. In rev-vdW-DF2, 7 differences between them of over 0.2 eV (0.61 on average) were 25% off, and 100% had the right sign. So rev-vdW-DF2 missed our pass mark (0.2 eV and 25%, with differences under 50% off and 85% right in sign). Trends between faces are barely tested. No measured case had a halogen, a precursor or a large ligand, or was on Mo or a compound.", "No measured case had B, Si, P, a bare cluster or a C–C scission, and the error in an energy of formation grows with each atom.", "A random 75 early fragments were searched again, about three times as hard and from another seed. In rev-vdW-DF2 that found a state over 0.1 eV lower (3% of a mean formation energy) in 6 of them, by at most 0.8 eV. The larger ones among them had had about 50 to 65 starts on PET-MAD, where later ones have 112."], "first_starts_that_became_something_else_on_PET-MAD": {"[C]1[C][C]2[C][C]2[C]1*": 5}, "formation_energy_eV": {"reaction": "6 CH4(g) → ring-C6* + 12 H2(g)", "rev-vdW-DF2": 12.68, "r²SCAN+rVV10": 14.16, "optB88-vdW": 12.69, "RPBE": 14.6, "range": "1.92 eV, 14% of their mean size (1.48 eV without RPBE)", "signs": "agree"}, "formation_energy_per_atom_eV": {"rev-vdW-DF2": 2.11, "r²SCAN+rVV10": 2.36, "optB88-vdW": 2.12, "RPBE": 2.43}, "in_rev-vdW-DF2": {"bonded": "C to 1 Rh (×3); C to 1 Rh and 1 Si (×2); C to 1 Si", "bonds_to_the_slab_Å": {"C1–Rh(s)": [2.12], "C2–Rh(s)": [2.15], "C2–Si(s)": [2.17], "C3–Si(s)": [1.9], "C3–Rh(s)": [2.32], "C4–Rh(s)": [2.05], "C5–Rh(s)": [2.17], "C6–Si(s)": [1.86]}, "own_bonds_Å": {"C1–C2": 1.44, "C2–C3": 1.47, "C3–C4": 1.43, "C4–C5": 1.36, "C1–C6": 1.43, "C5–C6": 1.44}, "bader_charge_e": -2.26, "bader_charges_e": {"C1": -0.16, "C2": -0.44, "C3": -0.66, "C4": -0.17, "C5": -0.17, "C6": -0.67}, "work_function_eV": {"clean": 4.84, "with_it": 5.02}, "d_band_centre_of_the_bonded_atoms_when_clean_eV": -2.06, "largest_move_of_a_slab_atom_Å": 0.52, "poses_and_their_eV_above_it_on_the_structures_mesh": [["C to 1 Rh (×3); C to 1 Rh and 1 Si (×2); C to 1 Si", 0.0], ["C to 1 Si (×2); C to 1 Rh (×3); C to 1 Rh and 1 Si", 0.04], ["C to 1 Rh (×4); C to 1 Si; C to 1 Rh and 1 Si", 0.07]], "structure_Å": "C1 0.00 0.00 1.18; C2 -1.16 0.85 1.25; C3 -2.43 0.11 1.25; C4 -2.39 -1.31 1.07; C5 -1.27 -2.08 1.21; C6 -0.02 -1.41 1.44; Rh(s) 1.05 -0.12 -0.66; Rh(s) -1.62 0.69 -0.85; Si(s) -1.34 2.82 0.35; Si(s) -3.94 0.76 0.29; Rh(s) -3.28 -1.73 -0.73; Rh(s) -1.21 -3.53 -0.40; Si(s) 1.06 -2.49 0.36"}, "run_times": ["a search for a fragment's poses with the learned potential PET-MAD (102 atoms): 640 s on 16 vCPUs (AMD EPYC).", "relaxations with a learned potential, and not DFT (102 atoms): 18 s on one shared H100.", "rev-vdW-DF2 relaxation of a slab, 4 runs (96 to 102 atoms): 34 to 247 s each on 16 vCPUs (AMD EPYC, Intel Xeon).", "rev-vdW-DF2 single point on a slab, with a search for lower electronic states, 4 runs (96 to 102 atoms): 20 to 841 s each on 16 vCPUs (AMD EPYC, Intel Xeon).", "r²SCAN+rVV10 single point on a slab, with a search for lower electronic states, 2 runs (96 to 102 atoms): 98 to 137 s each on 16 vCPUs (AMD EPYC).", "optB88-vdW single point on a slab, with a search for lower electronic states, 2 runs (96 to 102 atoms): 34 s each on 16 vCPUs (AMD EPYC).", "RPBE single point on a slab, with a search for lower electronic states, 2 runs (96 to 102 atoms): 19 to 60 s each on 16 vCPUs (AMD EPYC).", "rev-vdW-DF2 force constants of an adsorbate by finite differences in the DFT code (102 atoms): 710 s on 16 vCPUs (AMD EPYC)."]}